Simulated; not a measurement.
{"formula": "Mg2CdS3", "space_group": "Fdd2", "property": "barrier to an ion's migration", "of": {"ion": "Mg", "charge": 2, "mechanism": "interstitial", "path": "the easiest"}, "method": {"name": "r²SCAN in a supercell, on paths from nudged elastic bands in the learned potential PET-MAD", "program": "The DFT code, with UPET 0.3.1 and ASE 3.30 for the paths", "known_error": "For insulators' own interstitials we have compared only four barriers with measurements, and plain r²SCAN was 0.2 to 0.4 eV too low for F in three fluorites, and 0.06 for Ag in AgBr."}, "notes": ["The barrier is the least energy, above the lowest form of one isolated interstitial, at which the hops that were found join into an endless path. The energy to make the interstitial, its binding to other defects, and zero-point motion are left out.", "The supercell has 72 atoms and repeats every 11.5 Å, with the crystal's lattice held. The interstitial is made by adding Mg²⁺, against a uniform background charge, so no polaron goes with it.", "The potential's own figures, the hops' lengths, the neighbours at the saddle and the size corrections come from structures that the learned potential PET-MAD relaxed and DFT didn't. The potential was trained on r²SCAN, and has no notion of charge.", "Each energy has its own size correction, for the strain between the defect and its periodic copies, which the potential finds in a cell of 288 atoms.", "The search follows a limited number of forms and hops, and can miss a lower path.", "Fixed settings of the search for hops, unless a run says otherwise: BFGS relaxes the defect's forms to 0.015 eV/Å or for 150 steps, whichever comes first. Each hop is first relaxed halfway along, in up to 5 of the roomiest ways past the atoms in between. Only hops that may bear on a barrier, and a few more, get a band, by one of those ways. Another way gets one only if its middle lies below that band's top, so a lower way can be missed. A band starts with 5 to 9 images between its ends, and has springs of 1 eV/Å² and the improved tangent. FIRE moves it to 0.3 eV/Å or for 25 steps, and then, with its top image climbing and looser limits for the others, to 0.04 eV/Å or for 80 steps. A band that passes a resting place is split there. A top image that hasn't settled is then moved on its own, by BFGS. A hop is given up if its ends relax to other places, if over 0.12 eV/Å is left on its top image, or if an atom jumps over 2.2 Å between images. In a larger cell BFGS relaxes each form and saddle to 0.01 eV/Å or for 110 steps, with a saddle kept from moving along its unstable mode, or along its band if none is found. It counts as lost there if its fastest atom's distance to one of its 4 nearest neighbours changes by over 0.3 Å. Any band still running 120 minutes into the search is stopped, and so is any relaxation at 180 minutes.", "Fixed settings of the denser bands in PET-MAD: up to 12 hops that still have no saddle, and may decide the easiest path or the barrier that was asked for, get such bands from two starts, and keep the lower. Those have 7 to 35 images between their ends, whatever number the run has set, and springs of 5 eV/Å². FIRE moves them whole for up to 250 steps, and only then do their top images climb, by BFGS. They are given up 220 minutes into the search, and in this potential the search's other two limits on time are 180 minutes longer than usual.", "Fixed settings of DFT's correction of a hop: it takes up to 10 quasi-Newton steps, which start from the potential's force constants and move no atom over 0.2 Å. They end once the next is predicted to change the energy by under 0.02 eV, or 0.06 after the last that is allowed, and that change is added. A saddle whose first forces reach 0.15 eV/Å (rms) is also tested by a step off it, if any step is left.", "The remaining notes are on the crystal's structure and ground state.", "The gap in r²SCAN is typically 20 to 30% too narrow, by our tests."], "values": {"barrier_eV": 0.99, "path_crosses_the_crystal": "along a", "hops_calculated_in_DFT": [{"between": "form A and form F", "length_Å": 2.35, "direction": "along ⟨201⟩", "saddle_above_the_lowest_form_eV": 0.92}, {"between": "form C and form F", "length_Å": 2.36, "saddle_above_the_lowest_form_eV": 0.92}, {"between": "form E and form E", "atoms_move_by_Å": [2.51, 2.51], "saddle_above_the_lowest_form_eV": 0.94}, {"between": "form E and form E", "atoms_move_by_Å": [2.51, 2.51], "saddle_above_the_lowest_form_eV": 0.99}, {"between": "form E and form G", "atoms_move_by_Å": [2.51, 2.51], "saddle_above_the_lowest_form_eV": 0.99}, {"between": "form E and form G", "atoms_move_by_Å": [2.51, 2.51], "saddle_above_the_lowest_form_eV": 1.02}, {"between": "form E and form G", "atoms_move_by_Å": [2.52, 2.5], "saddle_above_the_lowest_form_eV": 1.02}, {"between": "form E and form G", "atoms_move_by_Å": [2.52, 2.5], "saddle_above_the_lowest_form_eV": 1.03}, {"between": "form B and form E", "length_Å": 2.46, "direction": "along ⟨201⟩", "saddle_above_the_lowest_form_eV": 1.03}, {"between": "form E and form F", "atoms_move_by_Å": [2.54, 2.52], "saddle_above_the_lowest_form_eV": 1.04}, {"between": "form C and form E", "length_Å": 2.47, "saddle_above_the_lowest_form_eV": 1.04}, {"between": "form A and form G", "length_Å": 2.46, "direction": "along ⟨201⟩", "saddle_above_the_lowest_form_eV": 1.06}, {"between": "form B and form G", "length_Å": 2.44, "saddle_above_the_lowest_form_eV": 1.06}, {"between": "form G and form G", "atoms_move_by_Å": [2.5, 2.5], "saddle_above_the_lowest_form_eV": 1.06}, {"between": "form C and form F", "length_Å": 2.53, "direction": "along ⟨201⟩", "saddle_above_the_lowest_form_eV": 1.06}, {"between": "form D and form E", "length_Å": 2.46, "direction": "along ⟨201⟩", "saddle_above_the_lowest_form_eV": 1.06}, {"between": "form E and form F", "atoms_move_by_Å": [2.53, 2.51], "saddle_above_the_lowest_form_eV": 1.06}, {"between": "form F and form G", "atoms_move_by_Å": [2.54, 2.5], "saddle_above_the_lowest_form_eV": 1.07}, {"between": "form F and form F", "atoms_move_by_Å": [2.53, 2.53], "saddle_above_the_lowest_form_eV": 1.08}, {"between": "form E and form F", "atoms_move_by_Å": [2.53, 2.51], "saddle_above_the_lowest_form_eV": 1.09}, {"between": "form F and form G", "atoms_move_by_Å": [2.54, 2.5], "saddle_above_the_lowest_form_eV": 1.1}], "energy_above_the_lowest_form_eV": {"form A": 0.0, "form B": 0.02, "form C": 0.03, "form D": 0.1}, "neighbours_of_the_ion_that_moves_farthest": {"at_the_limiting_saddle": "3 S at 2.36 to 2.50 Å, 2 more S at 3.10 to 3.14 Å and 1 Cd at 3.16 Å", "nearest_other_atom_there": "Mg at 3.00 Å", "nearest_S_there_had_they_not_moved": "2.20 to 2.58 Å"}, "size_correction_in_the_barrier_eV": 0.01, "by_the_learned_potential_alone": {"barrier_eV": 1.05, "energies_along_the_limiting_hop_without_size_correction_eV": [0.62, 0.87, 1.04, 1.04, 1.03, 0.86, 0.63], "limiting_hop_bows_by_Å": 0.2}}, "structure": {"cell": {"a": 8.102, "b": 24.308, "c": 11.464}, "sites": [["Mg", "8a", 0, 0, 0], ["Mg", "8a", 0, 0, 0.4994], ["Mg", "16b", 0.0008, 0.166, 0.4989], ["Cd", "16b", 0.0007, 0.3319, 0.4992], ["S", "16b", 0.0003, 0.2464, 0.3703], ["S", "16b", 0.0077, 0.0814, 0.8751], ["S", "16b", 0.0073, 0.4171, 0.8775]], "relaxed_in": "r²SCAN", "starting_structure": "a calculated one from the Alexandria database"}, "ground_state": {"method": "r²SCAN", "program": "dft", "energy_above_hull_meV_per_atom": 21, "magnetic_order": "none"}, "notes_on_the_results": {"notes": ["As the potential relaxes it, without DFT, the interstitial can rest in several forms. Form A is at (0.25, 0.08, 0.00), with 4 S at 2.41 Å, 2 Cd at 3.10 Å and 4 Mg at 3.09 Å. Form B, which is 0.02 eV higher, is at (0.50, 0.00, 0.25), with 4 S at 2.41 Å, 2 Cd at 3.11 Å and 4 Mg at 3.08 Å. Form C, which is 0.03 eV higher, is at (0.01, 0.16, 0.24), with 4 S at 2.41 Å, 2 Cd at 3.10 Å and 4 Mg at 3.07 to 3.11 Å. Form D, which is 0.11 eV higher, is at (0.00, 0.00, 0.25), with 4 S at 2.41 Å, 2 Cd at 3.12 Å and 4 Mg at 3.08 Å. Form E, which is 0.62 eV higher, is at (0.25, 0.00, 0.37), with 6 S at 2.66 to 2.71 Å, 1 Cd at 2.85 Å and 3 Mg at 2.85 Å. Form F, which is 0.67 eV higher, is at (0.24, 0.34, 0.37), with 6 S at 2.63 to 2.75 Å, 2 Cd at 2.88 Å and 2 Mg at 2.88 Å. Form G, which is 0.68 eV higher, is at (0.26, 0.33, 0.88), with 6 S at 2.65 to 2.73 Å, 1 Cd at 2.85 Å and 3 Mg at 2.85 Å.", "For the lowest interstitial, the limiting saddle, the other forms and the other saddles, DFT's energy is that of a structure which the potential relaxed and DFT didn't, since DFT's forces on it were already small.", "On the potential's interstitial and saddle, r²SCAN found forces of 0.05 eV/Å (rms), for which the change from relaxing, under 0.02 eV, was only estimated.", "Of 26 candidate hops, the potential has a finished band for 23. With no correction for the cell's size, it has the limiting hop's top at 1.04 eV. The lowest hops that this calculation left to the potential are one from form G to form G, in which 2 atoms move together, by 2.51 and 2.51 Å, with its top at 1.13 eV; one from form A to form G, of 2.47 Å, at 1.16 eV. Those with no finished band include one from form D to form F, of 2.54 Å, whose roughly relaxed middle lies at 1.20 eV.", "By the potential alone, on structures that it relaxed and with its size corrections, joining hops into one network in the ac plane takes 0.05 eV more than its own easiest path.", "Joining hops into one network in all three directions takes 1.03 eV, by a calculation that rests partly on structures which only the potential relaxed.", "In the supercell the potential has 1.04 eV for the saddle that limits its own easiest path, and on the same structures, with no atom moved, a second potential, PET-OMat, has 0.90 eV."]}, "run_times": {"this_property": ["The learned potential PET-MAD, relaxations and nudged elastic bands for an interstitial's hops, then single points of the smaller cell in PET-OMat (73 atoms, at least 23 paths, minima and saddles relaxed again with 289 atoms): 7.4 min on 16 vCPUs (Intel Xeon).", "The learned potential PET-MAD, finite-difference Hessian to precondition DFT's steps, 25 runs (73 atoms): 43 to 82 s each on 4 vCPUs, summing to 21 min.", "r²SCAN single point, 25 runs (73 atoms, 1 k-point, charged cell): 24 to 41 s each on 4 vCPUs (AMD EPYC), summing to 12 min.", "Together these used 4.2 vCPU-hours."]}}